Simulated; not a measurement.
{"formula": "CoPS3", "space_group": "C2/m", "property": "the elastic constants, and the bulk, shear and Young's moduli, in a hybrid", "method": {"name": "small strains in a hybrid, starting from the crystal as relaxed in r²SCAN0", "program": "dft", "run_in": "r²SCAN0", "as_run": ["The DFT code strained the relaxed crystal in r²SCAN0. Its stresses aren't corrected for its coarse k-mesh, since we make no such correction for a magnetic insulator."], "by_quantity": ["bulk modulus: r²SCAN0, Hill's mean"], "in_general": "The crystal is strained slightly along each independent direction, in the hybrid that relaxed it and its own magnetic order. Each cell's atoms are relaxed on a coarse k-mesh, and r²SCAN's change of stress on a fine one corrects for that, except in a magnetic or correlated insulator, or where a strain nearly closes r²SCAN's gap. The moduli are Hill's means at 0 K. The DFT code relaxes the crystal and each strained cell's atoms, and gives the stresses. Our own scripts combine them and fit the constants."}, "notes": ["The DFT code strained the relaxed crystal in r²SCAN0. Its stresses aren't corrected for its coarse k-mesh, since we make no such correction for a magnetic insulator."], "caution": "Some of these results are doubtful; see the notes after them.", "values": {"bulk_modulus_in_GPa": 27, "shear_modulus_in_GPa": 18, "Young's_modulus_in_GPa": 43}, "structure": {"cell": {"a": 5.938, "b": 10.293, "c": 6.95, "beta": 106.63}, "sites": [["Co", "4g", 0, 0.167, 0], ["P", "4i", 0.4451, 0, 0.8379], ["S", "4i", 0.2476, 0, 0.2338], ["S", "8j", 0.2558, 0.1655, 0.7661]], "relaxed_in": "r²SCAN0", "starting_structure": "a calculated one from the Materials Project"}, "notes_on_the_results": {"notes": ["Elastic constants in GPa (atoms relaxed under strains of about 1%, x along a and y in the plane of a and b): C₁₁ = 130, C₁₂ = 36.5, C₁₃ = 2.6, C₂₂ = 131, C₂₃ = 2.6, C₃₃ = 15.7, C₄₄ = 4.0, C₅₅ = 4.7, C₆₆ = 47.2, C₁₅ = 0.6, C₂₅ = −0.7, C₃₅ = 0.1, C₄₆ = −1.0.", "A polycrystal, by Hill's mean: bulk modulus 27.0 GPa, shear modulus 17.6 GPa, Young's modulus 43.4 GPa, Poisson's ratio 0.23. The crystal is so anisotropic that the mean is only a rough guide, since Reuss's and Voigt's bounds put the bulk modulus between 13.9 and 40.1 GPa and the shear modulus between 8.3 and 26.9 GPa."]}, "run_times": {"this_calculation": ["r²SCAN0 relaxation in a fixed cell for the elastic constants, 5 runs (20 atoms, 30 k-points, spin-polarised): from 70 s (2 steps) to 3.0 min (7 steps) on 16 vCPUs (AMD EPYC), summing to 9.6 min.", "r²SCAN0 relaxation in a fixed cell for the elastic constants, 4 runs (20 atoms, 30 k-points, spin-polarised): from 73 s to 81 s (both of those: 6 steps) on 32 vCPUs (AMD EPYC), summing to 5.2 min.", "Together these used 5.3 vCPU-hours."]}}